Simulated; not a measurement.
{"formula": "C19H17NaO19Zn3", "space_group": "P1", "property": "refractive index and optical absorption", "method": {"name": "r²SCAN+rVV10 by independent particles, moved to HSE06's gap, without excitons, local fields, phonons or spin–orbit coupling", "program": "dft", "known_error": "In our tests on 54 crystals with direct gaps over 1.2 eV, it missed the refractive index measured below the gap by 3% on average, while Abbe numbers were about a quarter too high, and absorption near the edge was often only half the measured."}, "notes": ["Local fields, which are strong in a molecule or a molecular ion, would lower the index most along its bonds, and can halve the birefringence, though they hardly changed a carbonate's.", "Coordinates of k are in the reciprocal axes of the conventional cell.", "The remaining notes are on the crystal's structure and ground state.", "The gap in r²SCAN+rVV10 is typically 20 to 30% too narrow, by our tests."], "structure": {"cell": {"a": 7.628, "b": 9.357, "c": 9.714, "alpha": 61.25, "beta": 70.83, "gamma": 79.39}, "sites": [["Na", "1a", -0.0013, -0.0005, 0.0017], ["Zn", "1a", 0.2435, 0.3096, 0.8542], ["Zn", "1a", 0.4752, 0.5108, 0.4943], ["Zn", "1a", 0.7289, 0.7114, 0.1339], ["H", "1a", 0.0384, 0.6478, 0.1925], ["H", "1a", 0.0797, 0.6605, 0.0126], ["H", "1a", 0.1432, 0.4992, 0.4191], ["H", "1a", 0.1686, 0.781, 0.4266], ["H", "1a", 0.2392, 0.885, 0.7882], ["H", "1a", 0.2873, 0.2662, 0.3008], ["H", "1a", 0.3587, 0.5321, 0.0046], ["H", "1a", 0.3456, 0.7843, 0.2094], ["H", "1a", 0.3991, 0.6228, 0.1881], ["H", "1a", 0.5399, 0.6048, -0.0192], ["H", "1a", 0.6134, 0.2864, 0.9163], ["H", "1a", 0.6912, 0.7455, 0.6782], ["H", "1a", 0.7147, 0.1432, 0.2042], ["H", "1a", 0.7905, 0.2269, 0.5778], ["H", "1a", 0.9048, 0.3366, 1.0098], ["H", "1a", 0.9316, 0.52, 0.4793], ["H", "1a", 0.9102, 0.3383, 0.8423], ["C", "1a", 0.1972, 0.8673, 0.4602], ["C", "1a", 0.2051, 0.6372, 0.7298], ["C", "1a", 0.2047, 0.8143, 0.6189], ["C", "1a", 0.23, 0.0288, 0.3451], ["C", "1a", 0.2401, 0.0785, 0.1718], ["C", "1a", 0.2304, 0.9261, 0.6657], ["C", "1a", 0.2537, 0.0901, 0.5526], ["C", "1a", 0.2589, 0.1407, 0.3912], ["C", "1a", 0.2804, 0.2084, 0.6047], ["C", "1a", 0.6497, 0.3477, 0.7816], ["C", "1a", 0.6676, 0.8198, 0.3793], ["C", "1a", 0.7038, 0.9323, 0.4346], ["C", "1a", 0.7093, 0.8741, 0.5949], ["C", "1a", 0.7255, 0.0975, 0.3269], ["C", "1a", 0.7426, 0.9801, 0.6459], ["C", "1a", 0.7515, 0.2047, 0.3794], ["C", "1a", 0.7623, 0.3817, 0.266], ["C", "1a", 0.7549, 0.9207, 0.8156], ["C", "1a", 0.7638, 0.1454, 0.5378], ["O", "1a", 0.0168, 0.7143, 0.0825], ["O", "1a", 0.0384, 0.5682, 0.3853], ["O", "1a", 0.1961, 0.5827, 0.8772], ["O", "1a", 0.2216, 0.9732, 0.1328], ["O", "1a", 0.2217, 0.5404, 0.6664], ["O", "1a", 0.2442, 0.1616, 0.7561], ["O", "1a", 0.2686, 0.2283, 0.073], ["O", "1a", 0.3367, 0.3488, 0.4934], ["O", "1a", 0.4216, 0.6818, 0.2426], ["O", "1a", 0.4398, 0.533, 0.0632], ["O", "1a", 0.5218, 0.3534, 0.7212], ["O", "1a", 0.588, 0.6897, 0.4881], ["O", "1a", 0.7137, 0.4828, 0.3287], ["O", "1a", 0.7038, 0.7739, 0.9184], ["O", "1a", 0.7185, 0.8639, 0.2267], ["O", "1a", 0.806, 0.4045, 0.7012], ["O", "1a", 0.8157, 0.4337, 0.1158], ["O", "1a", 0.8126, 0.0111, 0.8507], ["O", "1a", 0.9606, 0.2807, 0.9394]], "relaxed_in": "r²SCAN+rVV10", "starting_structure": "a measured one from the Crystallography Open Database"}, "values": {"refractive_index_at_long_wavelengths": 1.72, "electronic_permittivity": 2.94, "refractive_index_at_589_nm": 1.75, "refractive_index_at_589_nm_by_polarisation": {"at 25° from a": 1.53, "at 27° from b": 1.85, "at 5° from c": 1.86}, "birefringence_at_long_wavelengths": 0.291, "birefringence_at_589_nm": 0.325, "abbe_number": 26, "onset_of_direct_absorption_at_1_per_μm_eV": 4.76, "onset_above_band_gap_eV": 0.03, "onset_of_direct_absorption_at_10_per_μm_eV": 4.88, "direct_absorption_at_589_nm_per_μm": 0, "efficiency_of_an_ideal_solar_cell_0.5_μm_thick_by_direct_absorption_percent": 0.0}, "ground_state": {"method": "r²SCAN+rVV10", "program": "dft", "energy_above_hull_meV_per_atom": 118, "magnetic_order": "none"}, "notes_on_the_results": {"notes": ["Every transition is moved up by 0.95 eV, which makes the least direct gap 4.76 eV, as in HSE06. The band gap in HSE06 is 4.73 eV, and without phonons nothing is absorbed between the two.", "The transition across r²SCAN+rVV10's least direct gap, at the zone-boundary point k = (0.5, 0.5, 0), is weak: its Kane energy 2|p|²/m is 0.06 eV, as a mean over polarisations. The first transition at that point whose mean Kane energy is 1 eV or more lies 0.45 eV higher.", "The polarisations' onsets lie close together: their spread, from where one reaches 1 per μm to where all do, is 0.07 eV.", "Up to 12 eV, the mean ε₂, smoothed by 0.1 eV, has peaks of 4.5 at 5.4 eV and 1.5 at 9.6 eV.", "The onsets share the error of HSE06's gap. In our tests on crystals other than halides to which it gave 4 to 6 eV, HSE06 missed 14 measured band gaps by 0.4 eV on average, nearly always too narrow, and 28 edges of absorption by as much, either way."]}, "run_times": {"this_property": ["HSE06 single point with band energies (59 atoms, 12 k-points, bands at 7 k-points): 70 s on 16 vCPUs (AMD EPYC).", "r²SCAN+rVV10 single point with independent-particle optics (59 atoms, 36 k-points, 267 bands, k·p interpolation between the k-points): 99 s on 16 vCPUs (AMD EPYC).", "r²SCAN+rVV10 single point with independent-particle optics (59 atoms, 36 k-points, 1 k-point for the optics, 89 empty bands): 72 s on 16 vCPUs (AMD EPYC).", "Together these used 64 vCPU-minutes."]}}